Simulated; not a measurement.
{"formula": "Cr2Ru3Ir3", "space_group": "Pm", "property": "relaxed structure and formation energy", "method": {"name": "r²SCAN", "program": "dft", "known_error": "On magnetic metals in our tests, it missed measured formation enthalpies by 0.08 eV per atom and volumes by 2% on average. Its competing phases and elements may have used any of our builds. Put on one zero, their energies agreed within 0.13 meV per atom in nine of ten, but about one magnetic run in fifty ended in another state."}, "notes": ["A learned potential took the relaxation's first steps, and DFT finished it. No distortion of lower symmetry was looked for, except any that an order of spins or orbitals brings, so the crystal may be unstable against one.", "The values with spin–orbit coupling rest on a further run, with no atom moved and the spins started along c. All the others leave it out.", "The hull is built from a list of measured and predicted phases of these elements, in the same method. Most of those were relaxed by a learned potential and then loosely by DFT, which in a few left the potential's cell as it was.", "In our tests the cohesive energies of 22 transition metals missed by 0.4 eV per atom on average, and a compound carries its elements' errors in proportion.", "The states at the Fermi level are averaged over about 0.1 eV.", "A label such as Cr1 counts that element's sites, in the structure's order.", "The formation energy is relative to antiferromagnetic bcc Cr, hcp Ru and fcc Ir.", "Our list of phases has no other structure of this formula, so none was compared.", "r²SCAN puts the magnetic metals Cr, Fe and Co too low in energy beside many of their compounds, so one that has been made can seem unstable, most of all where that element is among its competing phases. In our tests, the formation energies of CoSb, Co₂P, Zr₂Co, HfCo₂, FeGe, FeSi and Cr₃Si lay about 0.1 to 0.2 eV per atom above measured ones, but those of Pt's alloys with Cr or Fe (CrPt₃, FePt, FePt₃ and Fe₃Pt) lay about as far below.", "The magnetic orders were compared without spin–orbit coupling, which is strong on Ru, and can change which is lowest.", "r²SCAN can give a metal moments that are too large, or that the real one lacks, and can choose the wrong order."], "values": {"formation_energy_eV_per_atom": -0.139, "energy_above_hull_meV_per_atom": 17, "cohesive_energy_eV_per_atom": 6.04, "band_gap_eV": 0.0, "states_at_fermi_level_per_eV_per_atom": 0.71, "unenhanced_sommerfeld_coefficient_mJ_per_K2_per_mol_of_atoms": 1.67, "density_g_per_cm3": 15.02, "volume_Å3_per_atom": 13.59, "magnetic_order": "ferrimagnetic", "kind_of_order_is_decided_in_this_method": true, "net_moment_μB_per_formula_unit": 1.57, "formation_energy_with_spin_orbit_eV_per_atom": -0.142, "band_gap_with_spin_orbit_eV": 0.0, "states_at_fermi_level_with_spin_orbit_per_eV_per_atom": 0.71, "dimensions_of_bonding": 3, "is_polar": true, "nearest_neighbours_Å": {"Cr–Ir": 2.65, "Cr–Ru": 2.65, "Ru–Ru": 2.65}, "neighbours": {"Cr1 and Cr2": "6 Ir at 2.65 to 2.72 Å and 6 Ru at 2.65 to 2.71 Å [anticuboctahedron]", "Ru1": "4 Ru (2 at 2.65, 1 at 2.67 and 1 at 2.73 Å), 4 Cr (2 at 2.65, 1 at 2.69 and 1 at 2.71 Å) and 4 Ir (2 at 2.67, 1 at 2.70 and 1 at 2.71 Å) [anticuboctahedron]", "Ru2": "4 Cr (2 at 2.65, 1 at 2.70 and 1 at 2.71 Å), 6 Ir at 2.65 to 2.73 Å and 2 Ru at 2.67 and 2.73 Å [anticuboctahedron]", "Ru3": "2 Ru at 2.65 Å, 4 Cr (2 at 2.65, 1 at 2.70 and 1 at 2.71 Å) and 6 Ir at 2.66 to 2.73 Å [anticuboctahedron]", "Ir1 and Ir3": "4 Cr at 2.65 to 2.71 Å, 6 Ru at 2.66 to 2.73 Å and 2 Ir at 2.67 to 2.72 Å [anticuboctahedron]", "Ir2": "4 Cr (2 at 2.65, 1 at 2.69 and 1 at 2.72 Å), 4 Ru (2 at 2.65, 1 at 2.67 and 1 at 2.73 Å) and 4 Ir (2 at 2.67, 1 at 2.69 and 1 at 2.72 Å) [anticuboctahedron]"}, "shortest_distances_of_other_pairs_Å": {"Cr–Cr": 3.78}, "lowest_mixture_of_other_formulas": [{"formula": "CrIr", "space_group": "Pmma", "share_of_atoms": 0.375, "formation_energy_eV_per_atom": -0.249, "structure_is_by_analogy": true}, {"formula": "Ru", "share_of_atoms": 0.375}, {"formula": "CrIr3", "space_group": "Pm-3m", "share_of_atoms": 0.25, "formation_energy_eV_per_atom": -0.249, "structure_is_from": "the Materials Project"}], "energy_above_that_mixture_meV_per_atom": 17}, "structure": {"cell": {"a": 5.412, "b": 4.295, "c": 5.41, "beta": 120.13}, "sites": [["Cr", "1a", 0, 0, 0], ["Cr", "1b", 0.3333, 0.5, 0.6655], ["Ru", "1a", 0.0015, 0, 0.5026], ["Ru", "1a", 0.4972, 0, 0.9965], ["Ru", "1b", 0.8355, 0.5, 0.6675], ["Ir", "1a", 0.4995, 0, 0.5017], ["Ir", "1b", 0.3303, 0.5, 0.1619], ["Ir", "1b", 0.8331, 0.5, 0.1633]], "relaxed_in": "r²SCAN", "before_relaxation": {"source": "a calculated one from the Open Quantum Materials Database", "space_group": "Pm", "cell": {"a": 5.401, "b": 4.266, "c": 5.411, "beta": 119.89}, "sites": [["Cr", "1a", 0, 0, 0], ["Cr", "1b", 0.3311, 0.5, 0.6757], ["Ru", "1a", 0.0054, 0, 0.5127], ["Ru", "1a", 0.4934, 0, 0.9983], ["Ru", "1b", 0.8376, 0.5, 0.6779], ["Ir", "1a", 0.4975, 0, 0.5104], ["Ir", "1b", 0.3272, 0.5, 0.1671], ["Ir", "1b", 0.8342, 0.5, 0.1689]]}}, "notes_on_the_results": {"notes": ["The relaxed crystal is itself among the listed phases, one from OQMD."]}, "run_times": {"relaxation_and_ground_state": ["The learned potential PET-OMat, first guess at the structure, which DFT may not use (8 atoms): 9 s on 4 vCPUs (AMD EPYC).", "r²SCAN single point (8 atoms, 90 k-points, spin-polarised): 52 s on 4 vCPUs (AMD EPYC).", "r²SCAN single point (8 atoms, 432 k-points, spin-polarised, light settings): 34 s on 16 vCPUs (AMD EPYC).", "r²SCAN relaxation, 5 runs: from 17 s (8 atoms, 392 k-points, 6 steps) to 2.0 min (16 atoms, 180 k-points, spin-polarised, 9 steps) on 16 vCPUs (AMD EPYC), summing to 4.5 min.", "r²SCAN single point (8 atoms, 432 k-points, light settings): 20 s on 4 vCPUs (AMD EPYC).", "r²SCAN single point, 18 runs (spin-polarised): from 13 s (8 atoms, 432 k-points, light settings) to 80 s (16 atoms, 450 k-points) on 16 vCPUs (AMD EPYC), summing to 8.8 min.", "r²SCAN single point with band energies (8 atoms, 900 k-points, bands at 542 k-points, spin-polarised): 54 s on 16 vCPUs (AMD EPYC).", "r²SCAN single point with density of states (8 atoms, 189 k-points, 1,512-point k-mesh for the density of states, spin-polarised): 29 s on 16 vCPUs (AMD EPYC).", "r²SCAN+SOC single point with density of states (8 atoms, 189 k-points, 1,512-point k-mesh for the density of states): 88 s on 16 vCPUs (AMD EPYC).", "Together these used 4.5 vCPU-hours."]}}